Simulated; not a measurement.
{"formula": "SrHfTiIr2", "space_group": "I-4m2", "property": "plasma frequency and Fermi velocity", "method": {"name": "r²SCAN", "program": "The DFT code and BoltzTraP2 26.3.1", "known_error": "In our tests on 28 metals, its plasma frequencies missed the measured ones by 13% in the median and were mostly too high, most of all in the magnets Fe and FeSn, at 1.7 and 2.6 times the measured."}, "notes": ["BoltzTraP2 interpolated the bands from 444 irreducible k-points. The sums over the Fermi surface are at 300 K, without spin–orbit coupling. The plasma frequency is Drude's, unscreened. All electrons are taken to have one mean free path λ, which isn't calculated. Correlations that make electrons heavier are left out."], "values": {"plasma_frequency_eV": 2.71, "rms_fermi_velocity_1e5_m_per_s": 2.82, "resistivity_times_mean_free_path_1e-16_ohm_m2": 22.5, "lowest_plasma_frequency_eV": 2.53, "highest_plasma_frequency_eV": 3.05, "resistivity_times_mean_free_path_along_best_axis_1e-16_ohm_m2": 17.5, "resistivity_times_mean_free_path_along_worst_axis_1e-16_ohm_m2": 26.3}, "structure": {"cell": {"a": 4.385, "c": 11.168}, "sites": [["Sr", "2a", 0, 0, 0], ["Hf", "2c", 0, 0.5, 0.25], ["Ti", "2d", 0, 0.5, 0.75], ["Ir", "4e", 0, 0, 0.3799]], "relaxed_in": "r²SCAN", "starting_structure": "a calculated one from the Alexandria database"}, "ground_state": {"method": "r²SCAN", "program": "dft", "energy_above_hull_meV_per_atom": 70, "magnetic_order": "none"}, "notes_on_the_results": {"notes": ["The plasma frequency is 2.53 eV in the ab plane and 3.05 along c, with a root mean square of 2.71. On their own k-mesh, these sums have 0.76 states per eV and atom at the Fermi level.", "The resistivity times λ is 26.3 × 10⁻¹⁶ Ω m² in the ab plane and 17.5 along c, with a harmonic mean of 22.5."]}, "run_times": {"this_property": ["r²SCAN single point with band energies, 4 runs (5 atoms, 400 k-points): from 22 s (bands at 89 k-points) to 47 s (bands at 320 k-points) on 4 vCPUs (AMD EPYC), summing to 2.3 min.", "r²SCAN single point with band energies (5 atoms, 400 k-points, bands at 444 k-points): 13 s on 16 vCPUs (AMD EPYC).", "BoltzTraP2, band interpolation and Boltzmann transport, 3 runs (5 atoms, 4 bands): from 5 s (89 irreducible k-points) to 5 s (444 irreducible k-points) on 4 vCPUs (Intel Xeon), summing to 15 s.", "Together these used 14 vCPU-minutes."]}}